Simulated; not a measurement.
{"formula": "SrGa2O4", "space_group": "Ama2", "property": "surface energy and band edges", "of": {"face": "(1 1 1)", "terminations": ["half a plane of O, with O at 0.64 Å and Ga at 1.08 Å beneath it as cut", "half a plane of O, with O at 0.46 Å and Sr at 0.66 Å beneath it as cut"]}, "method": {"name": "r²SCAN on a slab", "program": "dft"}, "notes": ["The cut leaves half of one plane on each side, and a face that ends in a whole plane can have very different values.", "The slab's two sides differ, so its energy and stress are their means, and any pair of numbers is in the order of the terminations.", "The slab is bare and stoichiometric. A learned potential (PET-OMat) chose its cut.", "The remaining notes are on the crystal's structure and ground state.", "The gap in r²SCAN is typically 20 to 30% too narrow, by our tests."], "caution": "Some of these results are doubtful; see the notes after them.", "values": {"mean_surface_energy_J_per_m2": null, "ionisation_energy_eV": null, "electron_affinity_eV": null}, "structure": {"cell": {"a": 8.59, "b": 8.982, "c": 5.317}, "sites": [["Sr", "4b", 0.25, 0.0053, 0], ["Ga", "8c", 0.0524, 0.1767, 0.4589], ["O", "4a", 0, 0, 0.3057], ["O", "4b", 0.25, 0.2195, 0.343], ["O", "8c", 0.0544, 0.1711, 0.8029]], "relaxed_in": "r²SCAN", "starting_structure": "a calculated one from the Open Quantum Materials Database", "slab": {"atoms": 140, "thickness_A": 20.2, "surface_cell": {"a": 10.05, "b": 10.44, "gamma": 104.5}}}, "ground_state": {"method": "r²SCAN", "program": "dft", "energy_above_hull_meV_per_atom": 28, "magnetic_order": "none"}, "notes_on_the_results": {"notes": ["As cut, the slab has an electric field inside, from a polar cut or from charge that passes between its sides, and it wasn't relaxed. Another termination of this face needn't have one. Such a field tilts a slab's levels, and makes its energy depend on its thickness. So its figures are unreliable, and none is given as a value.", "The cut breaks 6.9 Sr–O (2.48 to 2.69 Å) and 5.9 Ga–O (1.83 to 1.84 Å) bonds per nm², besides 1.0 Sr–O (3.23 Å) contacts, for the two new faces together.", "The remaining notes are on the crystal's structure and ground state.", "The crystal lies 28 meV per atom above another structure of this formula, one from the Materials Project in space group P2_1/c."], "on_the_method": {"known_error": "None applies, since it gives no value."}}, "run_times": {"this_property": ["The learned potential PET-OMat, first guess at the structure, which DFT may not use (14 atoms): 7 s on 4 vCPUs (AMD EPYC).", "The learned potential PET-OMat, screening and relaxations of candidate slabs, 4 runs (at most 128 atoms): from 3.3 min (1 face) to 13 min (12 faces) on 16 vCPUs (AMD EPYC), summing to 24 min.", "r²SCAN single point, 17 runs: from 15 s (28 atoms, 16 k-points, cell with vacuum) to 10 min (140 atoms, 36 k-points, cell with vacuum) on 16 vCPUs, summing to 28 min.", "r²SCAN single point, 8 runs: from 11 s (14 atoms, 48 k-points) to 27 s (28 atoms, 36 k-points) on 4 vCPUs, summing to 2.7 min.", "r²SCAN relaxation in a fixed cell, 6 runs (cell with vacuum): from 22 s (28 atoms, 16 k-points, 6 steps) to 86 s (84 atoms, 8 k-points, 10 steps) on 16 vCPUs, summing to 4.4 min.", "r²SCAN single point with band energies, 3 runs (cell with vacuum): from 55 s (42 atoms, 16 k-points, bands at 38 k-points) to 2.0 min (84 atoms, 12 k-points, bands at 22 k-points) on 16 vCPUs (AMD EPYC), summing to 4.3 min.", "r²SCAN single point with band energies (14 atoms, 32 k-points, bands at 1 k-point): 10 s on 4 vCPUs (Intel Xeon).", "HSE06 single point with band energies (14 atoms, 32 k-points, bands at 2 k-points): 25 s on 16 vCPUs (AMD EPYC).", "HSE06 single point, 2 runs (cell with vacuum): 30 s (28 atoms, 9 k-points) and 63 s (42 atoms, 6 k-points) on 16 vCPUs (AMD EPYC).", "Together these used 17 vCPU-hours.", "These runs were for 6 cuts of its faces together."]}}